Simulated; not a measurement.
{"formula": "C15H13BrCl2N2O3", "space_group": "P-1", "property": "effective masses", "method": {"name": "r²SCAN+rVV10 without spin–orbit coupling or phonons, as the bare bands' conductivity masses, averaged over each edge's carriers at 300 K", "program": "The DFT code and BoltzTraP2 26.3.1"}, "notes": ["A carrier's mass is the harmonic mean over directions.", "The distance to the next band is the least at one k-point, among the states within 0.1 eV of the edge.", "A density-of-states mass gives the effective density of states at 300 K, and can lie under the conductivity mass where a band isn't parabolic.", "Values are capped at 50 mₑ. A heavier mass is only rough, and the interpolation's noise can make it far too light.", "Coordinates of k are in the reciprocal axes of the conventional cell.", "The remaining notes are on the crystal's structure and ground state.", "In a crystal of molecules, the gap in r²SCAN+rVV10 was typically 35 to 45% narrower than by G₀W₀ in our tests."], "structure": {"cell": {"a": 3.804, "b": 12.344, "c": 16.699, "alpha": 73.91, "beta": 87.48, "gamma": 87.47}, "sites": [["C", "2i", 0.0117, 0.3858, 0.3359], ["C", "2i", 0.0607, 0.8469, 0.8876], ["C", "2i", 0.125, 0.1998, 0.0309], ["C", "2i", 0.1599, 0.316, 0.0014], ["C", "2i", 0.174, 0.3059, 0.2889], ["C", "2i", 0.201, 0.1852, 0.3422], ["C", "2i", 0.239, 0.155, 0.6899], ["C", "2i", 0.259, 0.1298, 0.9834], ["C", "2i", 0.3267, 0.3618, 0.9247], ["C", "2i", 0.3326, 0.2226, 0.6117], ["C", "2i", 0.374, 0.9378, 0.4178], ["C", "2i", 0.4202, 0.1753, 0.906], ["C", "2i", 0.4533, 0.2915, 0.8763], ["C", "2i", 0.4705, 0.8245, 0.4429], ["C", "2i", 0.4764, 0.0013, 0.3377], ["H", "2i", -0.0635, 0.4663, 0.2927], ["H", "2i", 0.0182, 0.306, 0.2352], ["H", "2i", 0.0586, 0.3704, 0.0386], ["H", "2i", 0.082, 0.1881, 0.7342], ["H", "2i", 0.1705, 0.9852, 0.802], ["H", "2i", 0.1942, 0.4015, 0.3798], ["H", "2i", 0.2229, 0.6494, 0.6281], ["H", "2i", 0.233, 0.0396, 0.0067], ["H", "2i", 0.2219, 0.9763, 0.4591], ["H", "2i", 0.3897, 0.7749, 0.5046], ["H", "2i", 0.4342, 0.3326, 0.2623], ["H", "2i", 0.5139, 0.1512, 0.2478], ["H", "2i", 0.4767, 0.8787, 0.1314], ["O", "2i", 0.0366, 0.9576, 0.8598], ["O", "2i", 0.0543, 0.1528, 0.4108], ["O", "2i", 0.2244, 0.7866, 0.8503], ["N", "2i", 0.3339, 0.0456, 0.7146], ["N", "2i", 0.3967, 0.1151, 0.3049], ["Br", "2i", 0.1827, 0.3761, 0.5796], ["Cl", "2i", 0.3533, 0.6526, 0.2206], ["Cl", "2i", 0.3769, 0.5056, 0.8901]], "relaxed_in": "r²SCAN+rVV10", "starting_structure": "a measured one from the Crystallography Open Database"}, "values": {"electron_mass_mₑ": 12, "electron_masses_by_direction_mₑ": {"at 2° from a": 4.4, "at 5° from b": 42, "normal to the ab plane": "over 50"}, "electron_density_of_states_mass_mₑ": 6.2, "effective_density_of_conduction_states_at_300_K_per_cm3": 3.9e+20, "conduction_bottom_at": "zone-boundary point k = (0, 0.5, 0)", "distance_to_the_next_conduction_band_eV": 0.06, "hole_mass_mₑ": 20, "hole_masses_by_direction_mₑ": {"at 2° from a": 7.3, "at 4° from b": "over 50", "normal to the ab plane": "over 50"}, "hole_density_of_states_mass_mₑ": 10, "effective_density_of_valence_states_at_300_K_per_cm3": 7.9e+20, "valence_top_at": "zone-boundary point k = (0, 0.5, 0)", "distance_to_the_next_valence_band_eV": 0.0}, "ground_state": {"method": "r²SCAN+rVV10", "program": "dft", "energy_above_hull_meV_per_atom": 258, "magnetic_order": "none"}, "notes_on_the_results": {"notes": ["Electrons, whose edge lies at the zone-boundary point k = (0, 0.5, 0): 4.42 mₑ at 2° from a, 41.8 at 5° from b and 10000 normal to the ab plane, with a harmonic mean of 12.0. Their density-of-states mass, with all bands and valleys, is 6.20 mₑ. At the edge's own wavevector, the next band lies 0.10 eV higher. Among the states within 0.1 eV of the edge, that vertical distance falls to about 0.06 eV.", "Holes, whose edge lies at the zone-boundary point k = (0, 0.5, 0): 7.32 mₑ at 2° from a, 72 at 4° from b and over 23000 normal to the ab plane, with a harmonic mean of 19.9. Their density-of-states mass, with all bands and valleys, is 9.96 mₑ. At the edge's own wavevector, the next band lies 0.03 eV lower. Among the states within 0.1 eV of the edge, that vertical distance falls to zero."], "on_the_method": {"known_error": "We have no test on crystals of molecules or on bands as narrow as its electrons' and holes', whose masses depend strongly on the functional, and whose real carriers often hop as small polarons."}}, "run_times": {"this_property": ["r²SCAN+rVV10 single point with band energies, 5 runs (72 atoms, 16 k-points): from 8 s (bands at 1 k-point) to 4.1 min (bands at 320 k-points) on 16 vCPUs, summing to 5.9 min.", "BoltzTraP2, band interpolation and Boltzmann transport (72 atoms, 4 bands, 95 irreducible k-points): 2 s on 4 vCPUs (AMD EPYC).", "Together these used 95 vCPU-minutes."]}}